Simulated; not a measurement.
{"formula": "Fr2CdSn", "space_group": "Cmcm", "property": "Mössbauer parameters", "of": {"nucleus": "119Sn"}, "method": {"name": "r²SCAN", "program": "dft", "known_error": "In our tests its isomer shifts missed 27 measured ones by 0.12 mm/s on average, and its splittings were typically a quarter off, and too large for tin(II)."}, "notes": ["The parameters are for atoms at rest. Velocities are for the γ ray of 23.87 keV. The splitting has the sign of eQVzz, for the excited level's tabulated quadrupole moment Q of −132 mb (Stone, IAEA, INDC(NDS)-0833, 2021).", "The isomer shift is against CaSnO₃ or SnO₂, from the density at the nucleus by a straight line that is fitted to the measured shifts of 27 sites. How well it ranks similar crystals hasn't been tested.", "Spin–orbit coupling is left out, which can move the gradients at and beside Sn. In our tests it moved some heavy elements' by next to nothing, and Bi's in Bi₂Se₃ by over half.", "Where the asymmetry is near 1, the signs and Vzz's axis say little.", "The remaining notes are on the crystal's structure and ground state.", "Rough estimates, from structures that learned potentials relaxed, put some other structures of this formula higher, and DFT didn't calculate them.", "Nearly all the compounds of Fr from which the hull is built are copies of like elements' compounds, so a missing competing phase is likelier than usual."], "caution": "The crystal's structure or ground state is in some doubt; see the notes after the results.", "structure": {"cell": {"a": 12.312, "b": 8.844, "c": 7.181}, "sites": [["Fr", "8g", 0.1685, 0.3497, 0.25], ["Cd", "4a", 0, 0, 0], ["Sn", "4c", 0, 0.7608, 0.25]], "relaxed_in": "r²SCAN", "starting_structure": "a guess, made by putting other elements into another crystal's structure, with its cell estimated from like compounds, by learned potentials and a fit to DFT's volumes"}, "values": {"sites": {"Sn": {"isomer_shift_mm_per_s": 2.11, "quadrupole_splitting_mm_per_s": 0.34, "Vzz_1e21_V_per_m2": -3.61, "asymmetry": 0.96, "Vzz_axis": "along a"}}}, "ground_state": {"method": "r²SCAN", "program": "dft", "energy_above_hull_meV_per_atom": 0, "magnetic_order": "none"}, "notes_on_the_results": {"notes": ["By Löwdin's projections, Sn's valence shell holds 1.77 s and 3.93 p electrons, of which the p orbital along the axis of Vzz holds 1.40 electrons, and the two across it 1.27 each on average. These counts move charge from anions to cations, so they compare only between sites with like neighbours, and to about 0.03 electron. In our tests an imbalance of under 0.2 electron followed the gradient poorly. In a few test crystals an s electron was worth about +3.6 mm/s of shift, and a p electron −0.4.", "The remaining notes are on the crystal's structure and ground state.", "In r²SCAN, a gap as narrow as this crystal's is often half the real one, or less."]}, "run_times": {"this_property": ["r²SCAN single point with electric field gradients (8 atoms, 96 k-points): 25 s on 4 vCPUs (Intel Xeon).", "r²SCAN single point (8 atoms, 96 k-points): 52 s on 4 vCPUs (Intel Xeon).", "Together these used 5.1 vCPU-minutes."]}}